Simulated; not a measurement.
{"formula": "NbH", "space_group": "Cccm", "property": "Seebeck coefficient against doping and temperature", "of": {"carriers": "electrons"}, "method": {"name": "Boltzmann equation at a constant relaxation time, on HSE06's bands with spin–orbit coupling, as our own script fitted them to its levels and r²SCAN's", "program": "The DFT code and BoltzTraP2 26.3.1", "known_error": "In our tests on five undoped semimetals at 300 K, it had the wrong sign in two, and missed the measured coefficients by 8 to 79 μV/K, while it gave another, Fe₂VAl, a false gap of about 1 eV. In later tests with the DFT code on ScAs and WSi₂, whose bands overlap by over 1 eV, it had the right signs, and missed their small coefficients by up to 7 μV/K. Our only test on a doped crystal whose bands overlap by over 0.1 eV in r²SCAN was Cu₃SbSe₄, which is really a semiconductor, and there it missed measured coefficients by up to 370 μV/K."}, "notes": ["Each mass is that of one parabolic band with as many electrons and the same conductivity or Seebeck coefficient. Those are of the electrons alone, and count the undoped crystal's own among them.", "The values without an axis are for grains of all orientations side by side.", "While one sign of carrier conducts, the coefficient depends on how the relaxation time changes with energy, and not on its length. The second set of values has scattering in proportion to the density of states, which in doped crystals missed measurements by more, nearly always falling short, and sometimes had the wrong sign. Among undoped semimetals it had the measured sign in CoSi, NbP, NbAs, TaAs and ScAs, but on r²SCAN's bands not in Fe₂VAl.", "Doping only moves the Fermi level in the static crystal's bands, which is crude at 10²¹ per cm³. Phonon drag and polarons are left out, and whether the crystal can be so doped or so heated isn't calculated."], "caution": "Some of these results are doubtful; see the notes after them.", "structure": {"cell": {"a": 3.506, "b": 4.828, "c": 4.906}, "sites": [["Nb", "4e", 0.25, 0.25, 0], ["H", "4a", 0, 0, 0.25]], "relaxed_in": "r²SCAN", "starting_structure": "a calculated one from the Materials Cloud three-dimensional crystals database, as copied in the data set Massive Atomic Diversity"}, "values": {"seebeck_coefficient_microvolt_per_K": null}, "ground_state": {"method": "r²SCAN", "program": "dft", "energy_above_hull_meV_per_atom": 0, "magnetic_order": "none"}, "notes_on_the_results": {"notes": ["The fit to HSE06's levels misses by more than our check allows. The interpolation misses further points by about 25 meV and puts a band edge 44 meV beyond every calculated level, which is more than our check allows. So the figures are only a guide, and aren't counted as this crystal's values.", "The bands are r²SCAN's, corrected by a fit to HSE06's own levels at 128 k-points. Near the edges the fit misses a point that is left out of it by about 30 meV, on average.", "The bands have an overlap of 3.72 eV, against an overlap of 3.08 eV in r²SCAN with spin–orbit coupling. A narrow gap or an overlap can change much with the method, and these results with it.", "Within 0.3 eV of their bottom, the conduction bands have minima at a point near k = (0.14, 0.48, 0.5) (4 valleys) and at a point near k = (0.38, 0, 0) (2 valleys, 0.29 eV higher). Here k is in the reciprocal axes of the conventional cell. Near the valence band's top the fit misses one of HSE06's own levels by 29 meV. Valleys with a barrier of under 15 meV between them count as one.", "BoltzTraP2 interpolated the bands from 704 k-points that symmetry leaves distinct, and misses further points in and around the overlap by about 25 meV.", "If the real crystal has a gap, even HSE06 may leave it too narrow or closed, since the structure was relaxed without one, which can move the bonds that set it.", "The undoped crystal's own electrons and holes change the coefficient by 10 μV/K or more up to 10²¹ per cm³ at 300 K, up to 10²¹ at 600 K and up to 10²¹ at 900 K, and the second set's often at heavier doping and lower temperature too. Those values hang on the overlap, and on giving electrons and holes the same relaxation time.", "The undoped values hang on the overlap, and the coefficient above all on the assumption that electrons and holes have the same relaxation time. At 300, 600 and 900 K the two sets disagree even in its sign, so the bands alone don't settle it.", "The highest power factor is sought among the dopings of 10¹⁷ to 10²¹ per cm³ that give the coefficient the carriers' own sign, and leave the Fermi level within 0.5 eV of the overlap. At 600 and 900 K it is still rising at one of those limits. At 300, 600 and 900 K its coefficient is under 100 μV/K in size, so the carriers' own conduction of heat would leave a poor thermoelectric."]}, "run_times": {"this_property": ["r²SCAN+SOC single point with band energies, 6 runs (4 atoms, 1,152 k-points): from 7 s (bands at 40 k-points) to 15 s (bands at 261 k-points) on 16 vCPUs, summing to 61 s.", "Gaussian-process model of a hybrid's correction to the bands, 5 runs: 1 to 2 s each on 4 vCPUs (AMD EPYC), summing to 6 s.", "HSE06+SOC single point with band energies, 4 runs (4 atoms, 180 k-points, light settings): from 11 s to 23 s (both of those: bands at 20 k-points) on 16 vCPUs, summing to 69 s.", "BoltzTraP2, band interpolation and Boltzmann transport (4 atoms, 10 bands, 704 irreducible k-points): 18 s on 4 vCPUs (AMD EPYC).", "BoltzTraP2, band interpolation and search for valleys (4 atoms, 10 bands, 704 irreducible k-points): 10 s on 4 vCPUs (AMD EPYC).", "Together these used 37 vCPU-minutes."]}}